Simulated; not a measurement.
{"formula": "Ti4Pd4Au", "space_group": "I4/mmm", "property": "magnetic moments under pressure", "method": {"name": "r²SCAN, from cells of slightly less and more volume with the shape and atoms relaxed, at 0 K", "program": "dft", "known_error": "In our tests of r²SCAN on three strongly magnetic metals, the net moment's fall with pressure was within 12% of the measured one in two of them, but three times too small in YFe₂, and in 29 crystals whose d ln m/d ln V was 1 or more, another meta-GGA found no magnetic order in half, and typically differed by a factor of two in the rest."}, "notes": ["The values leave out spin–orbit coupling."], "caution": "The crystal's structure or ground state is in some doubt; see the notes after the results.", "structure": {"cell": {"a": 8.435, "c": 3.959}, "sites": [["Ti", "8i", 0.3289, 0, 0], ["Pd", "8h", 0.3305, 0.3305, 0], ["Au", "2a", 0, 0, 0]], "relaxed_in": "r²SCAN", "starting_structure": "a calculated one from the Alexandria database"}, "values": {"log_moment_slope_with_log_volume": 3.03, "hydrostatic_bulk_modulus_GPa": 164}, "ground_state": {"method": "r²SCAN", "program": "dft", "energy_above_hull_meV_per_atom": 92, "magnetic_order": "ferromagnetic", "kind_of_order_is_decided_in_this_method": false}, "notes_on_the_results": {"notes": ["With 2% less and more volume (steps of 0.02 in ln V), and the shape and atoms relaxed, in the same magnetic order, the pressure changes by +3.44 and −3.14 GPa, which is a bulk modulus of 164 GPa. Each 1% of volume changes a by 0.31% and c by 0.38%.", "The integral of the spin density's size, which is 0.25 μB per atom, changes by −7.08% when squeezed and by +5.04% when stretched, so d ln m/d ln V is 3.03. The net moment changes by −0.152 and +0.107 μB per formula unit.", "The remaining notes are on the crystal's structure and ground state.", "The magnetic order is undecided, since the lowest states are too close to rank with confidence. DFT often gives a metal weak moments that the real one lacks, so this one's may not be real."]}, "run_times": {"this_property": ["r²SCAN relaxation in a fixed cell, 5 runs (9 atoms, 648 k-points, spin-polarised): from 10 s to 23 s (both of those: 3 steps) on 16 vCPUs, summing to 83 s."]}}